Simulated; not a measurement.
{"formula": "Zr5TiN6", "space_group": "C2/m", "property": "relaxed structure and formation energy", "method": {"name": "r²SCAN", "program": "dft", "known_error": "On compounds other than oxides and halides in our tests, it missed measured formation enthalpies by 0.06 eV per atom and volumes by 1.6% on average. Its competing phases and elements may have used one too. Put on one zero, their energies agreed within 0.13 meV per atom in nine of ten, but about one magnetic run in fifty ended in another state."}, "notes": ["A learned potential took the relaxation's first steps, and DFT finished it. No distortion of lower symmetry was looked for, except any that an order of spins or orbitals brings, so the crystal may be unstable against one.", "The hull is built from a list of measured and predicted phases of these elements, in the same method. Most of those were relaxed by a learned potential and then loosely by DFT, which in a few left the potential's cell as it was.", "In our tests the cohesive energies of 22 transition metals missed by 0.4 eV per atom on average, and a compound carries its elements' errors in proportion.", "The states at the Fermi level are averaged over about 0.1 eV.", "A label such as Zr1 counts that element's sites, in the structure's order.", "The formation energy is relative to ω-Zr (lower in r²SCAN than its usual form), ω-Ti (lower in r²SCAN than its usual form) and N₂ molecules.", "Our list of phases has no other structure of this formula, so none was compared."], "values": {"formation_energy_eV_per_atom": -1.907, "energy_above_hull_meV_per_atom": 44, "cohesive_energy_eV_per_atom": 7.06, "band_gap_eV": 0.0, "states_at_fermi_level_per_eV_per_atom": 0.36, "unenhanced_sommerfeld_coefficient_mJ_per_K2_per_mol_of_atoms": 0.84, "density_g_per_cm3": 6.97, "volume_Å3_per_atom": 11.67, "magnetic_order": "none", "dimensions_of_bonding": 3, "is_polar": false, "nearest_neighbours_Å": {"Ti–N": 2.22, "Zr–N": 2.26}, "neighbours": {"Zr1": "6 N (4 at 2.27 and 2 at 2.31 Å), 10 Zr (8 at 3.20 and 2 at 3.23 Å) and 2 Ti at 3.21 Å [ZrN₆ octahedron]", "Zr2": "6 N (2 at 2.26, 2 at 2.27 and 2 at 2.32 Å), 10 Zr at 3.17 to 3.23 Å and 2 Ti at 3.20 Å [ZrN₆ octahedron]", "Zr3": "6 N at 2.27 Å, 9 Zr (3 at 3.20, 4 at 3.21 and 2 at 3.22 Å) and 3 Ti at 3.21 Å [ZrN₆ octahedron]", "Ti": "6 N (4 at 2.22 and 2 at 2.23 Å) and 12 Zr (4 at 3.20 and 8 at 3.21 Å) [TiN₆ octahedron]", "N1": "1 Ti at 2.23 Å and 5 Zr (2 at 2.26, 2 at 2.27 and 1 at 2.31 Å)", "N2": "1 Ti at 2.22 Å and 5 Zr (4 at 2.27 and 1 at 2.32 Å)"}, "lowest_mixture_of_other_formulas": [{"formula": "ZrN", "space_group": "P6_3/mmc", "share_of_atoms": 0.833, "formation_energy_eV_per_atom": -1.953, "structure_is_from": "our own calculations"}, {"formula": "TiN", "space_group": "Fm-3m", "share_of_atoms": 0.167, "formation_energy_eV_per_atom": -1.943, "structure_is_from": "the Materials Project"}], "energy_above_that_mixture_meV_per_atom": 44}, "structure": {"cell": {"a": 5.563, "b": 9.625, "c": 5.55, "beta": 109.48}, "sites": [["Zr", "2a", 0, 0, 0], ["Zr", "4g", 0, 0.3351, 0], ["Zr", "4h", 0, 0.1663, 0.5], ["Ti", "2d", 0, 0.5, 0.5], ["N", "4i", 0.2547, 0, 0.7459], ["N", "8j", 0.245, 0.3363, 0.7448]], "relaxed_in": "r²SCAN", "before_relaxation": {"source": "a calculated one from the Alexandria database", "space_group": "C2/m", "cell": {"a": 5.594, "b": 9.694, "c": 5.588, "beta": 109.54}, "sites": [["Zr", "2a", 0, 0, 0], ["Zr", "4g", 0, 0.3348, 0], ["Zr", "4h", 0, 0.1664, 0.5], ["Ti", "2d", 0, 0.5, 0.5], ["N", "4i", 0.2561, 0, 0.7452], ["N", "8j", 0.2438, 0.3368, 0.744]]}}, "notes_on_the_results": {"notes": ["The ZrN in the mixture lies 16 meV per atom below a measured form, which is in space group Fm-3m (COD 1538058).", "No lower state came from starting with parallel or opposed spins."]}, "run_times": {"relaxation_and_ground_state": ["The learned potential PET-MAD, first guess at the structure, which DFT may not use (12 atoms): 15 s on 4 vCPUs (AMD EPYC).", "r²SCAN single point, 4 runs (12 atoms): from 13 s (4×4×4 k-mesh, spin-polarised) to 15 s (294 k-points, light settings) on 4 vCPUs (AMD EPYC), summing to 56 s.", "r²SCAN single point, 8 runs: from 10 s (12 atoms, 294 k-points, spin-polarised, light settings) to 23 s (24 atoms, 144 k-points, spin-polarised, light settings) on 16 vCPUs, summing to 2.2 min.", "r²SCAN relaxation, 2 runs (12 atoms): 13 s (256 k-points, 5 steps) and 19 s (600 k-points, 4 steps) on 16 vCPUs (AMD EPYC).", "r²SCAN single point with band energies (12 atoms, 288 k-points, bands at 452 k-points): 14 s on 16 vCPUs (AMD EPYC).", "Together these used 52 vCPU-minutes."]}}